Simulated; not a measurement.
{"formula": "PdSbTe", "space_group": "P2_13", "property": "plasma frequency and Fermi velocity", "method": {"name": "r²SCAN", "program": "The DFT code and BoltzTraP2 26.3.1", "known_error": "In our tests on 28 metals, its plasma frequencies missed the measured ones by 13% in the median and were mostly too high, most of all in the magnets Fe and FeSn, at 1.7 and 2.6 times the measured."}, "notes": ["BoltzTraP2 interpolated the bands from 121 irreducible k-points. The sums over the Fermi surface are at 300 K, without spin–orbit coupling. The plasma frequency is Drude's, unscreened. All electrons are taken to have one mean free path λ, which isn't calculated. Correlations that make electrons heavier are left out."], "structure": {"cell": {"a": 6.61}, "sites": [["Pd", "4a", 0.2453, 0.2453, 0.2453], ["Sb", "4a", 0.6239, 0.6239, 0.6239], ["Te", "4a", 0.8753, 0.8753, 0.8753]], "relaxed_in": "r²SCAN", "starting_structure": "a measured one from the Crystallography Open Database"}, "values": {"plasma_frequency_eV": 3.71, "rms_fermi_velocity_1e5_m_per_s": 5.47, "resistivity_times_mean_free_path_1e-16_ohm_m2": 20.5}, "ground_state": {"method": "r²SCAN", "program": "dft", "energy_above_hull_meV_per_atom": 0, "magnetic_order": "none"}, "notes_on_the_results": {"notes": ["On their own k-mesh, these sums have 0.42 states per eV and atom at the Fermi level."]}, "run_times": {"this_property": ["r²SCAN single point with band energies (12 atoms, 250 k-points, bands at 22 k-points): 27 s on 4 vCPUs (AMD EPYC).", "r²SCAN single point with band energies, 4 runs (12 atoms, 250 k-points): from 13 s (bands at 48 k-points) to 47 s (bands at 320 k-points) on 16 vCPUs (AMD EPYC), summing to 2.1 min.", "BoltzTraP2, band interpolation and Boltzmann transport, 3 runs (12 atoms, 4 bands): from 2 s (121 irreducible k-points) to 3 s (48 irreducible k-points) on 4 vCPUs (Intel Xeon), summing to 8 s.", "Together these used 36 vCPU-minutes."]}}